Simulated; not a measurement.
{"formula": "Nb6FeNi", "space_group": "I4/mmm", "property": "plasma frequency and Fermi velocity", "method": {"name": "r²SCAN", "program": "The DFT code and BoltzTraP2 26.3.1", "known_error": "In our tests on 28 metals, its plasma frequencies missed the measured ones by 13% in the median and were mostly too high, most of all in the magnets Fe and FeSn, at 1.7 and 2.6 times the measured."}, "notes": ["BoltzTraP2 interpolated the bands from 3480 irreducible k-points. The sums over the Fermi surface are at 300 K, without spin–orbit coupling. The plasma frequency is Drude's, unscreened. All electrons are taken to have one mean free path λ, which isn't calculated. Correlations that make electrons heavier are left out.", "These are the figures of the magnetic order that is given, and can change much with that order.", "The remaining notes are on the crystal's structure and ground state.", "r²SCAN puts the magnetic metals Cr, Fe and Co too low in energy beside many of their compounds, so one that has been made can seem unstable, most of all where that element is among its competing phases.", "r²SCAN can give a metal moments that are too large, or that the real one lacks, and can choose the wrong order."], "values": {"plasma_frequency_eV": 4.11, "rms_fermi_velocity_1e5_m_per_s": 3.6, "resistivity_times_mean_free_path_1e-16_ohm_m2": 11.8, "lowest_plasma_frequency_eV": 3.48, "highest_plasma_frequency_eV": 4.39, "resistivity_times_mean_free_path_along_best_axis_1e-16_ohm_m2": 10.7, "resistivity_times_mean_free_path_along_worst_axis_1e-16_ohm_m2": 15.1}, "structure": {"cell": {"a": 4.599, "c": 12.369}, "sites": [["Nb", "4e", 0, 0, 0.2479], ["Nb", "8g", 0, 0.5, 0.119], ["Fe", "2a", 0, 0, 0], ["Ni", "2b", 0, 0, 0.5]], "relaxed_in": "r²SCAN", "starting_structure": "a calculated one from the Alexandria database"}, "ground_state": {"method": "r²SCAN", "program": "dft", "energy_above_hull_meV_per_atom": 101, "magnetic_order": "antiferromagnetic"}, "notes_on_the_results": {"notes": ["The plasma frequency is 4.39 eV in the ab plane and 3.48 along c, with a root mean square of 4.11. On their own k-mesh, these sums have 0.82 states per eV and atom at the Fermi level.", "The resistivity times λ is 10.7 × 10⁻¹⁶ Ω m² in the ab plane and 15.1 along c, with a harmonic mean of 11.8.", "The remaining notes are on the crystal's structure and ground state.", "Another structure of this formula, one built by analogy with a form of V₆FeNi, in space group Pm-3, lies 45 meV per atom below the crystal."]}, "run_times": {"this_property": ["r²SCAN single point with band energies, 23 runs (16 atoms, 324 k-points, spin-polarised): from 26 s (bands at 92 k-points) to 2.0 min (bands at 320 k-points) on 16 vCPUs, summing to 26 min.", "BoltzTraP2, band interpolation and Boltzmann transport, 5 runs (16 atoms, 24 bands): from 5 s (92 irreducible k-points) to 17 s (1,320 irreducible k-points) on 4 vCPUs, summing to 46 s.", "BoltzTraP2, band interpolation and Boltzmann transport (16 atoms, 24 bands, 3,480 irreducible k-points): 61 s on 32 vCPUs (AMD EPYC).", "Together these used 7.5 vCPU-hours."]}}